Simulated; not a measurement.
{"film": "amorphous InGaZnO₄ (cooled at 3 K/ps)", "defect": "an oxygen vacancy", "method": "Plane-wave PAW DFT in VASP 6.6.1, with the potentials In_d, Ga_d_GW, Zn, O and H, at 450 eV, in a periodic amorphous cell of about 72 metal atoms, made self-consistent at the one k-point (¼, ¼, ¼). Each run begins with a rough one in PBEsol, which in a charged cell gives a BRMIX warning, as it starts from neutral atoms. Every run is a single point at a structure that r²SCAN relaxed in our DFT code, in a cell that a learned potential had quenched. A defect's structure is a minimum from a search about one site. It needn't be the lowest there, nor its charge the stable one. The cell has one defect for about 100 O, and a uniform background cancels any charge. Its O are matched to the perfect film's by the least movement, which also names any vacant site, and a distance from the defect is from the nearest of that site and its H. r²SCAN and LAK are meta-GGAs, and HSE06 is a screened hybrid. A shift is a core electron's binding energy, as XPS sees it, less its element's mean in the perfect cell. An initial-state shift has no hole, and is that of the depth of r²SCAN's 1s level, for the metals too. A shift with the hole comes from the cost in total energy of taking an electron from one atom's O 1s, In 3d, Ga 2p or Zn 2p shell and out of the cell, while the valence electrons relax, without spin, and the atoms and the other core electrons are held. That cost less the 1s level's depth is set against its mean over eight O, or two atoms of that metal, drawn at random from the perfect cell, and the difference is added to the initial-state shift. A defect's cell is aligned with the perfect one on the levels of the half of the atoms that lie furthest from the defect. The atoms described are any hydroxyl's O, the nearest metal to any H on metal and, where electrons are trapped, the nearby metal or pair of metals whose spheres gain most s electrons in r²SCAN. Beside an H, those must also match the metals that hold the electrons in our DFT code. If that leaves no O or no metal, the most changed one is added, which is that within 4 Å whose 1s level the defect moves most, up or down. In, Ga and Zn count as bonded to O within 2.65, 2.35 and 2.5 Å, and to H within 2.45, 2.2 and 2.25, and H to O within 1.3.", "film's_making": "The film is modelled by 8 cubic, periodic and stoichiometric cells of 168 atoms, with no surface and no hydrogen of their own. A learned potential cooled each from a melt, at 3 K/ps from 1,900 to 700 K, at no pressure. r²SCAN relaxed the cells to zero pressure, though a cube keeps a shear stress of about 1 GPa, and aged them: it put a vacancy (neutral, and +2) or a proton at each O, or a hydride beside each metal atom, relaxed, undid that and relaxed again, and kept any form that was over 0.04 eV lower with no O–O or metal–metal bond. A wider search can still find lower ones. A sputtered or ALD film isn't made so, and its structure may differ.", "known_errors": "An initial-state shift can have the wrong sign beside a defect: in our first 450 or so defects, r²SCAN's hole added 0.4 to 1.0 eV at a hydroxyl, and took 0.3 to 1.0 eV from a metal with trapped electrons, 0.2 ± 0.1 from a hydride's metal and 0.1 ± 0.2 from an O beside a vacancy. Beside a charged defect that was alone, with no free carriers, the shifts would be roughly 0.2 eV higher for each positive charge and lower for each negative one, which can be 100% of them, and that isn't added. The few drawn atoms leave the zero of the shifts with a hole unsure by about 0.04 eV, or 8% of a shift of 0.5 eV. In five defects' cells, a cutoff of 600 eV or four k-points moved r²SCAN's shifts by at most 0.01 eV, or 2% of their mean size. Between gases, such shifts were within about 5% of those of PySCF with all electrons, though each metal had only two or three gases. No larger cell was tried, and no second code has repeated a film.", "lab_check": "Against hydroxyls' measured O 1s shifts in eight crystalline hydroxides and oxyhydroxides, r²SCAN's were 14% (0.16 eV) off on average, mostly too small, which passes our bar of 25%. LAK's and HSE06's were 12% off. In amorphous InGaZnO₄, ZnGa₂O₄ and ZnAl₂O₄, seven separations of O 1s from a metal's line, less the same in that metal's own oxide, were 92% (0.23 eV) off in r²SCAN, which misses that bar, though the sources themselves scatter by 0.1 to 0.3 eV. The shifts of metal–metal bonds in GaSe and InSe had the right sign and were 33% too small, but are too few for a test. No shift at a vacancy or a hydride was checked.", "series": "XPS shifts: oxygen vacancies in amorphous InGaZnO₄ (cooled at 3 K/ps)", "cell": {"name": "cell 3, site 111", "atoms_with_no_defect": "In24 Ga24 Zn24 O96", "side_Å": 12.85, "film's_density_g/cm³": 5.88}, "charge": "+2", "metals_about_the_vacant_site_in_the_perfect_film": "InGaZn2", "atoms_within_4_Å_of_the_defect_or_described_below,_by_their_numbers_in_this_cell,_xyz_in_Å": "the vacant site: 0.00 0.00 0.00; Zn 63: 1.37 -0.55 1.00; Zn 55: -0.28 -1.17 -1.35; O 135: -1.08 0.57 -1.80; O 152: -0.17 -0.37 2.26; O 104: 1.35 -1.97 -0.41; O 97: 2.45 0.45 -0.24; Ga 26: 0.03 2.14 -1.65; O 76: -1.71 -2.08 -0.44; In 10: -1.23 -2.23 1.57; Zn 53: -0.10 1.59 2.59; Ga 35: -2.81 1.00 -0.96; O 109: -2.98 0.93 0.90; Ga 33: 2.43 2.11 0.48; O 80: 1.22 3.01 -0.53; O 162: -1.41 2.90 -0.75; O 106: 1.86 1.89 2.22; O 75: 1.30 0.90 -3.29; O 83: 2.42 -1.29 2.46; O 134: 0.07 -2.10 -3.02; In 4: 3.57 -1.13 -0.92; O 131: -1.08 3.16 2.08; Zn 48: 1.65 -3.46 0.98", "about_this_form": ["The film doesn't go back once this defect is undone, so its changes include a lasting rearrangement."], "atoms": [{"line": "O 1s of atom 152", "is": "the most changed O within 4 Å", "neighbours_(and_how_many_O_each_metal_has)": "Zn at 1.99 Å (4 O), Zn at 2.00 Å (4 O), Ga at 2.06 Å (5 O), In at 2.25 Å (5 O)", "from_the_defect_Å": 2.3, "in_the_perfect_film": "Zn at 1.88 Å (4 O), Ga at 1.91 Å (5 O), In at 2.09 Å (6 O)", "moved_from_there_Å": 0.85, "initial-state_shift_in_r²SCAN_eV": 0.72, "of_which_the_change_from_the_perfect_film_eV": 1.01, "shift_with_the_hole_eV": {"r²SCAN": 0.44, "LAK": 0.46, "HSE06": 0.45}}, {"line": "Zn 2p of atom 53", "is": "the most changed metal within 4 Å", "neighbours": "O at 1.92, 1.99, 2.01 and 2.25 Å; nearest metal Zn at 3.04 Å", "from_the_defect_Å": 3.04, "in_the_perfect_film": "O at 1.88, 1.96, 2.01 and 2.11 Å; nearest metal In at 3.07 Å", "moved_from_there_Å": 0.34, "initial-state_shift_in_r²SCAN_eV": 0.73, "of_which_the_change_from_the_perfect_film_eV": 0.54, "shift_with_the_hole_eV": {"r²SCAN": 0.7, "LAK": 0.72, "HSE06": 0.76}}], "other_atoms_within_4_Å": {"columns": "the atom (and its neighbours), its distance from the defect in Å, its initial-state shift in r²SCAN, and the change in that from the perfect film, in eV", "rows": ["Zn 63 (4 O) 1.79 0.51 0.38", "Zn 55 (4 O) 1.80 0.47 0.50", "O 135 (InGa2Zn) 2.18 1.08 0.96", "O 104 (In2Zn3, was In2Zn2) 2.42 0.40 0.52", "O 97 (InGaZn, was In2GaZn) 2.50 0.25 0.21", "Ga 26 (4 O, was 5 O) 2.70 0.54 0.32", "O 76 (InGaZn) 2.73 0.34 0.59", "In 10 (5 O, was 6 O) 2.99 0.45 0.48", "Ga 35 (4 O, was 5 O) 3.13 0.28 0.25", "O 109 (InGa2, was In2Ga2) 3.25 0.21 -0.11", "Ga 33 (4 O) 3.25 -0.05 0.14", "O 80 (InGa2) 3.29 0.58 0.32", "O 162 (In2Ga, was In2Ga2) 3.31 -0.50 -0.24", "O 106 (InGa2Zn, was InGaZn) 3.46 0.50 0.22", "O 75 (InGaZn, was InGa2Zn) 3.65 0.43 -0.04", "O 83 (InGaZn) 3.68 -0.45 0.07", "O 134 (InGaZn2) 3.68 0.55 0.16", "In 4 (5 O) 3.86 0.33 0.40", "O 131 (In2Zn, was In2GaZn) 3.93 -0.16 -0.52", "Zn 48 (4 O) 3.96 0.42 0.36"]}, "initial-state_shifts_in_r²SCAN_of_the_cell's_95_O": {"mean_change_from_the_perfect_film_of_the_13_within_4_Å_eV": 0.24, "greatest_eV": {"here": 1.08, "at_the_same_sites_in_the_perfect_film": 1.07}, "number_over_+0.8_eV": {"here": 2, "at_the_same_sites_in_the_perfect_film": 1}}, "rough_addition_to_the_shifts_beside_the_defect_if_it_were_alone,_with_no_background_or_free_carriers,_as_a_point_charge_in_the_film's_calculated_static_permittivity_eV": 0.41, "mean_seconds_for_one_hole_on_16_vCPUs,_with_the_last_two_starting_from_r²SCAN's_orbitals": {"the start in PBEsol": 228, "r²SCAN": 352, "LAK": 384, "HSE06": 2400}, "run_times": ["r²SCAN ground state, with core levels and field gradients, in VASP, 2 runs (167 to 168 atoms): 847 to 868 s each on 16 vCPUs (AMD EPYC, Intel Xeon).", "single points with a core hole in r²SCAN, then LAK, then HSE06, in VASP, 2 runs (167 atoms): 3,134 to 3,597 s each on 16 vCPUs (Intel Xeon).", "LAK ground state, with core levels and field gradients, in VASP (167 atoms): 1,039 s on 16 vCPUs (AMD EPYC).", "HSE06 ground state, with core levels and field gradients, in VASP (167 atoms): 3,731 s on 16 vCPUs (Intel Xeon)."]}